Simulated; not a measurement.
{"formula": "Ca2Pd3Sb4", "space_group": "I4/mmm", "property": "optical response and colour of a metal", "method": {"name": "r²SCAN", "program": "dft", "known_error": "In our tests on 21 metals, its reflectance near 633 nm missed the measured one by 4 percentage points in the median, but by 19 to 28 in copper, TiN and AuAl₂, and in an earlier test by 38 in VN."}, "notes": ["The spectrum is that of independent particles, without local fields or spin–orbit coupling. The free electrons' damping isn't calculated, but taken as 0.1 eV. The transitions between bands are smeared by 0.1 eV, and their lifetimes, which would smooth peaks and dips, are left out.", "A reflectance is a flat surface's at normal incidence, and the colour is that of its mirror reflection in daylight. They and ε are means over polarisations. The film is free-standing and has that mean ε, and the sunlight is AM1.5G. The sphere is far smaller than the wavelength, and a value for a range is a mean over photon energy. The dip is the lowest clear local minimum from 390 to 750 nm, and its place is only rough.", "The lowest plasmon is taken as the first energy at which ε₁ rises through zero with an ε₂ under 2, or under 5 if that zero is sharp. The strongest peak of energy loss can lie far higher. Over 8 eV ε₁ often grazes zero, so the plasmon can be many eV wide, and another zero could have counted. Its energy hasn't been tested against measurement."], "values": {"unscreened_plasma_energy_of_free_electrons_eV": 3.83, "least_unscreened_plasma_energy_over_polarisations_eV": 1.66, "polarisation_of_plasmon_and_onset": "across c", "lowest_plasmon_eV": 14.04, "interband_onset_eV": null, "reflectance_percent": {"450 nm": 34, "550 nm": 51, "633 nm": 62, "650 nm": 63}, "permittivity_at_633_nm": {"ε1": -7.5, "ε2": 9.6}, "dip_in_reflectance": {"wavelength_nm": 430, "reflectance_percent": 33}, "interband_ε2": {"0.5 eV": 68, "0.75 eV": 47, "1 eV": 36, "1.25 eV": 25, "1.5 eV": 20, "2 eV": 9.0, "3 eV": 8.0, "5 eV": 6.5}, "plasmonic_quality_−ε1/ε2_at_633_nm": 0.78, "colour_CIELAB": {"L*": 77, "a*": 3, "b*": 19, "C*": 20}, "sunlight_absorbed_by_an_opaque_piece_percent": 40, "daylight_through_a_10_nm_film_percent": 48, "width_of_hyperbolic_range_eV": 0.0, "absorption_of_a_small_sphere_in_water_um2_per_um3": {"400 to 700 nm": 27, "700 to 1350 nm": 5.3}, "mean_interband_ε2_from_800_to_2500_nm": 37}, "structure": {"cell": {"a": 4.491, "c": 41.924}, "sites": [["Ca", "4e", 0, 0, 0.0558], ["Ca", "4e", 0, 0, 0.1868], ["Pd", "4c", 0, 0.5, 0], ["Pd", "4d", 0, 0.5, 0.25], ["Pd", "4e", 0, 0, 0.3461], ["Sb", "4e", 0, 0, 0.2842], ["Sb", "4e", 0, 0, 0.4629], ["Sb", "8g", 0, 0.5, 0.1187]], "relaxed_in": "r²SCAN", "starting_structure": "a calculated one from the Materials Project"}, "ground_state": {"method": "r²SCAN", "program": "dft", "energy_above_hull_meV_per_atom": 20, "magnetic_order": "none"}, "notes_on_the_results": {"notes": ["The free electrons' plasma energy is 3.83 eV (4.5 across c and 1.7 along c). The plasmon is given for light polarised across c, where the crystal conducts best. That polarisation's ε₁ first rises through zero at 2.76 eV, but with an ε₂ of 6.0 that is too damped to count as a plasmon. The lowest zero that is sharp, or has little loss, is the plasmon at 14.04 eV.", "Up to 8 eV, the mean ε₂ of the transitions between bands has a local peak of 10 at 3.4 eV. For light polarised across c, the ε₂ of the transitions between bands is already over 1 at 0.3 eV, the lowest energy that is looked at, so no onset is given. A clear window, in which it stays under 1 just above the plasmon, is looked for only where the plasmon lies under 5 eV.", "At 633 nm, by axis, ε is −11 + 9.3i across c and −1.2 + 10i along c. Depending on the polarisation, it reflects 70% across c and 45% along c, a contrast of 25 points.", "Between 0.5 and 5 eV, a small sphere of it in water absorbs with its most prominent peak at 2.54 eV, where its cross-section for each volume is 38 μm² per μm³ and ε is −2.6 + 5.3i for the polarisation that absorbs most. By 5 eV that cross-section has risen further, to 71. The sphere's plasmon needs ε₁ near −3.5 and a small ε₂.", "From 3.46 eV to 4.23 eV, ε₁ is negative for one polarisation and positive for another, and that is the widest of several such stretches. But to count as hyperbolic it has to be larger in size than ε₂ in both, and no such range is 0.05 eV wide. Within that stretch it comes nearest at 3.80 eV, where ε is −1.1 + 7.8i across c and 1.6 + 8.9i along c."]}, "run_times": {"this_property": ["r²SCAN single point with independent-particle optics (18 atoms, 200 k-points, 168 empty bands): 26 min on 16 vCPUs (AMD EPYC)."]}}